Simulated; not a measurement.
{"property": "core-level binding energies and their shifts (XPS)", "surface": "bare C54-TiSi₂(001)", "species": "WCl5 (tungsten pentachloride), adsorbed whole. 4 of its Cl are each bonded to 1 Ti of the surface; its W is bonded to 2 Si and 2 Ti of the surface. Within the slab 1 Si–Si bond formed.", "structure_from": "r²SCAN+rVV10 in our DFT code relaxed it, after a search with a learned potential. It's the lowest structure found in which the adsorbate stays whole, but the search also met a lower product of a reaction. In that functional it lies at -6.76 eV from the clean slab and the free adsorbate.", "series": ["Core levels after adsorption of compounds of W on bare C54-TiSi₂(001), changing the ligands", "Core levels after adsorption of the compounds MCl5 on bare C54-TiSi₂(001), changing the central atom M", "Core levels after adsorption of WCl5 on bare silicides and aluminides, changing the compound"], "slab": "The slab was cut from the bulk crystal, with 4 atomic layers. The lowest 2 are held at the bulk's places. Here its cell has 32 Ti, 64 Si, W and 5 Cl in all, on 1.57 nm², which makes 0.64 of the added species per nm². This four-layer slab takes a slight (2×1) distortion, which is calculated and not a measured one. The clean face is metastable, as a rearranged form of a slab of 96 atoms lies about 1.1 eV lower in r²SCAN+rVV10.", "definition": "A binding energy is the energy that takes one electron out of that atom's core shell, with the other electrons relaxed and the nuclei held, as in the main line of an X-ray photoelectron spectrum (XPS). It counts from the Fermi level. For a shift from a gas, the clean face's work function is added. A shift is this line less the other, so that a positive one is a higher binding energy. Its initial-state part is the change in the depth of the shell's Kohn–Sham level without a hole, and its final-state part is the rest, which is negative where the hole is better screened. Satellites, multiplets and vibrations are left out.", "method": "Plane-wave PAW DFT in VASP 6.6.1, in r²SCAN, RPBE and PBEsol, all on that one structure, with a cutoff of 450 eV, real-space projectors, Gaussian smearing of 0.15 eV, a Γ-centred 3×3 mesh, and the Coulomb kernel cut off across the vacuum. The PAW files are Ti_sv, Si_GW, W_sv_GW and Cl_GW. Each energy is the difference of two self-consistent total energies, with and without the hole (ΔSCF). The hole is spherical and has no spin, and the rest of the core is frozen. The runs are spin-polarised, with a free moment. The electron goes to the Fermi level. Our own classical correction, for a charge and its mirror image with the calculated dipole, takes out the repulsion of the hole's periodic images. Where a run lost the species' moment, it was started again with a moment held at first and then freed, and the lower state is used, unless that start failed or strongly magnetised the slab. Charges are Bader's, from critic2, and count the hole's own. They're only a rough guide to a shift, since a hole makes its atom's basin swell, and the border between two atoms of one element moves easily. So a species' gain of Bader electrons overstates what the hole draws from the slab, most of all where its atom is bonded to the surface. A bond here is a distance within about 0.4 Å of the sum of two covalent radii.", "scale": "The calculation gives only differences, so each functional is made to match one measured line of each element, which no shift depends on: W 4f7/2 at 31.4 eV from the Fermi level in tungsten (as given by the X-Ray Data Booklet); Cl 2p3/2 at 207.39 eV in HCl gas (as given by Beach, 1985); Ti 2p3/2 at 453.8 eV from the Fermi level in titanium (as given by the X-Ray Data Booklet); Si 2p3/2 at 107.1 eV in SiH4 gas (our estimate from the 107.3 eV that Ozaki et al., 2016 give for Si 2p, which we take for the doublet's centre).", "known_errors": "Our lab check was on faces of metals, clean and with atoms or small molecules. r²SCAN missed 19 measured shifts of the substrate's own top atoms by 0.07 eV on average, or 20% of their mean size (RPBE by 0.06 eV and PBEsol by 0.06 eV), and by 0.1 at most, and had the right sign in 15 of the 15 of 0.2 eV or more. It missed 34 binding energies by 0.20 eV on average, or 0.05% (RPBE by 0.26 eV and PBEsol by 0.27 eV), and by 0.7 at most. In a change of those from one species or surface to another it missed by 0.29 eV, or 23% of the changes' mean size. That met our own marks. It had no case like this one, with such a species on this sort of substrate, so these values' errors may be larger. A transition metal's own line in a compound is less sure: r²SCAN missed 6 measured shifts of Ti, Cr, Fe and Co between gases by 0.45 eV on average, or 18% (HSE06 by 0.30 eV). The scale of W and Ti is set in a metallic crystal, and carries over to other materials less well. On such scales r²SCAN's binding energies of gases were off from measurements by -0.1 to +0.1 eV for Sn, -1.2 to -0.3 eV for Ti, -1.1 to -0.3 eV for Cr, +0.3 to +0.4 eV for Fe and +0.2 to +0.9 eV for Co (at most 0.3%), and no other element was tested. A distance between such a line and another element's has that error too, and shifts between like compounds should be surer. On the molecules by which we chose the PAW files, r²SCAN's shifts differed on average from those of all-electron PySCF, whose whole core relaxes, by 0.07 eV for W (1%; 4 molecules; 0.03 eV in the final-state part alone), 0.09 eV for Cl (3%; 7 molecules; 0.03 eV in the final-state part alone), 0.09 eV for Ti (3%; 3 molecules; 0.10 eV in the final-state part alone) and 0.18 eV for Si (7%; 6 molecules; 0.11 eV in the final-state part alone). In tests on Al, Cu or Ru, a line moved by 0.02 eV on average and 0.07 at most with the holes twice as far apart, at the same coverage (6 holes, in PBEsol); by 0.01 eV on average and 0.02 at most with a finer k-mesh (6 holes, in PBEsol); by 0.04 eV on average and 0.14 at most with a cutoff of 600 eV and exact projectors (6 holes, in r²SCAN). At the top of a tall species the holes' distance moved one by 0.11 eV. No thicker slab of a metal was tested. No shift of a surface species from a free molecule was checked against measurements, and such a one also has the error of the face's vacuum level. The lines are for this coverage, and include the field of the species in the other cells. In three PBEsol tests outside metals, a quarter of the coverage moved a line by 0.14 to 0.37 eV, or 14 to 27% of the species' change to the vacuum level. A line also depends on its structure: bonds 0.02 Å shorter moved one molecule's Hf 4f by 0.22 eV.", "substrate": {"about": "Its own lines are of a hole in a supercell of 108 atoms of the bulk crystal, at the slab's calculated lattice. The scales' crystals have lattices of their own, so even a pure metal's line can differ a little from the one that sets its scale.", "binding_energy_eV": {"Ti 2p3/2": {"r²SCAN": 453.35, "RPBE": 453.39, "PBEsol": 453.36}, "Si 2p3/2": {"r²SCAN": 98.97, "RPBE": 99.08, "PBEsol": 99.16}}, "clean_face's_work_function_eV": {"r²SCAN": 3.76, "RPBE": 3.66, "PBEsol": 3.84}, "work_function_with_the_species_in_r²SCAN_eV": 5.04}, "lines": [{"line": "W 4f7/2", "atom": "W1", "which_is": "W in WCl5, bonded to 5 Cl, and to 2 Si and 2 Ti of the surface", "atoms_like_it_with_itself": 1, "bond_lengths_ang": {"Cl": [2.38, 2.44, 2.44, 2.61, 2.62], "surface Si": [2.49, 2.49], "surface Ti": [3.09, 3.1]}, "height_over_the_clean_face's_outermost_heavy_atom_ang": 2.0, "doubt": "The atom has a moment, so its measured line is split by the hole's spin, and this is only about the mean of those parts.", "binding_energy_eV": {"r²SCAN": 31.77, "RPBE": 31.72, "PBEsol": 31.7}, "shifts": [{"from": "free WF6's W bonded to 6 F", "eV": {"r²SCAN": -10.34, "RPBE": -9.8, "PBEsol": -9.64}, "initial-state_part_in_r²SCAN_eV": -6.06}], "in_r²SCAN": {"bader_charge_without_and_with_the_hole_e": [1.22, 0.72], "species'_gain_of_bader_electrons_with_the_hole": 1.31, "moment_without_and_with_the_hole_muB": [0.76, 0.03], "correction_for_the_hole's_images_already_included_eV": 0.0}}, {"line": "Cl 2p3/2", "atom": "Cl2", "which_is": "Cl in WCl5, bonded to W, and to Ti of the surface", "atoms_like_it_with_itself": 4, "bond_lengths_ang": {"W": [2.62], "surface Ti": [2.64]}, "height_over_the_clean_face's_outermost_heavy_atom_ang": 2.3, "binding_energy_eV": {"r²SCAN": 198.65, "RPBE": 198.7, "PBEsol": 198.78}, "shifts": [{"from": "free HCl's Cl bonded to H", "eV": {"r²SCAN": -4.97, "RPBE": -5.03, "PBEsol": -4.77}, "initial-state_part_in_r²SCAN_eV": -0.81}], "in_r²SCAN": {"bader_charge_without_and_with_the_hole_e": [-0.62, -0.04], "species'_gain_of_bader_electrons_with_the_hole": 0.58, "range_of_the_like_atoms'_initial-state_shifts_from_this_one_eV": [0.0, 0.12], "correction_for_the_hole's_images_already_included_eV": -0.01}}, {"line": "Cl 2p3/2", "atom": "Cl3", "which_is": "Cl in WCl5, bonded to W", "atoms_like_it_with_itself": 1, "bond_lengths_ang": {"W": [2.38]}, "height_over_the_clean_face's_outermost_heavy_atom_ang": 4.4, "doubt": "The hole draws much of an electron from the slab, although it lies over 4 Å above the surface. That state may be weak in a spectrum, whose main line would then lie higher.", "binding_energy_eV": {"r²SCAN": 197.35, "RPBE": 197.48, "PBEsol": 197.53}, "shifts": [{"from": "free HCl's Cl bonded to H", "eV": {"r²SCAN": -6.28, "RPBE": -6.25, "PBEsol": -6.02}, "initial-state_part_in_r²SCAN_eV": -2.71}], "in_r²SCAN": {"bader_charge_without_and_with_the_hole_e": [-0.59, 0.03], "species'_gain_of_bader_electrons_with_the_hole": 0.8, "correction_for_the_hole's_images_already_included_eV": -0.1}}, {"line": "Ti 2p3/2", "atom": "Ti4", "which_is": "surface Ti bonded to 8 Si, and to Cl and W of the species", "atoms_like_it_with_itself": 2, "bond_lengths_ang": {"Si": "2.57 to 2.84", "species Cl": [2.35], "species W": [3.09]}, "height_over_the_clean_face's_outermost_heavy_atom_ang": 0.0, "binding_energy_eV": {"r²SCAN": null, "RPBE": null, "PBEsol": null}}, {"line": "Si 2p3/2", "atom": "Si5", "which_is": "surface Si bonded to Si and 4 Ti, and to W of the species", "atoms_like_it_with_itself": 2, "bond_lengths_ang": {"Si": [2.45], "Ti": [2.54, 2.6, 2.71, 2.81], "species W": [2.49]}, "height_over_the_clean_face's_outermost_heavy_atom_ang": -0.1, "binding_energy_eV": {"r²SCAN": 99.16, "RPBE": 99.25, "PBEsol": 99.34}, "shifts": [{"from": "the substrate's own line", "eV": {"r²SCAN": 0.18, "RPBE": 0.17, "PBEsol": 0.18}, "initial-state_part_in_r²SCAN_eV": 0.15}], "in_r²SCAN": {"bader_charge_without_and_with_the_hole_e": [-0.35, -1.0], "correction_for_the_hole's_images_already_included_eV": 0.0}}, {"line": "Ti 2p3/2", "atom": "Ti6", "which_is": "surface Ti bonded to 8 Si, and to Cl of the species", "atoms_like_it_with_itself": 2, "bond_lengths_ang": {"Si": "2.60 to 2.84", "species Cl": [2.64]}, "height_over_the_clean_face's_outermost_heavy_atom_ang": 0.1, "binding_energy_eV": {"RPBE": 454.04, "PBEsol": 454.0}, "shifts": [{"from": "the substrate's own line", "eV": {"r²SCAN": 0.7, "RPBE": 0.65, "PBEsol": 0.64}, "initial-state_part_in_r²SCAN_eV": 1.05}], "in_r²SCAN": {"bader_charge_without_and_with_the_hole_e": [1.31, 0.92], "correction_for_the_hole's_images_already_included_eV": 0.0}}], "agreement_of_the_functionals": {"shifts_whose_sign_they_agree_on": 5, "shifts_whose_sign_they_disagree_on": 0, "their_mean_span": "0.26 eV, or 6% of the shifts' mean size"}, "clean_face's_top_atoms'_binding_energies_in_r²SCAN_eV": ["Si bonded to 2 Si and 4 Ti, 0.1 Å deep: 99.04", "Ti bonded to 8 Si, 0.1 Å deep: 453.74", "Ti bonded to 10 Si, 2.2 Å deep: 453.35", "Ti bonded to 10 Si, 2.1 Å deep: 453.68", "Si bonded to 2 Si and 5 Ti, 2.2 Å deep: 99.11"], "structure": {"about": "In Å, with z along the outward normal. The atoms with lines are numbered, and the rest of the species and the slab's nearest atoms follow.", "cell_ang": [[12.547, 0.0, 0.0], [-1.763, 12.492, 0.0], [0.0, 0.0, 21.0]], "atoms": ["W1 0.00 0.00 0.00", "Cl2 2.51 -0.70 0.26", "Cl3 0.00 0.00 2.38", "Ti4 0.45 2.31 -2.01", "Si5 1.33 -0.13 -2.11", "Ti6 3.96 -0.77 -1.94", "Cl -0.54 -2.35 0.34", "Cl 0.54 2.35 0.34", "Cl -2.51 0.70 0.26", "Ti -0.45 -2.31 -2.01", "Si 0.90 1.04 -4.21", "Si -1.33 0.13 -2.11", "Ti 1.78 -1.57 -4.16", "Si -0.01 3.65 -4.19", "Si 3.22 1.71 -2.16", "Si 3.57 0.51 -4.21", "Si 4.86 -3.23 -2.10", "Ti -3.96 0.77 -1.94", "Si 4.49 -2.05 -4.19", "Si 5.85 1.20 -2.02", "Si 6.70 -1.19 -2.02", "Si -0.41 4.95 -2.08", "Si 2.15 4.56 -2.13", "Si 2.29 -3.05 -2.16", "Si -2.29 3.05 -2.16", "Ti -1.78 1.57 -4.16", "Si -0.90 -1.04 -4.21", "Ti 2.72 3.13 -4.19", "Ti 6.27 0.00 -4.24", "Si -3.22 -1.71 -2.16"]}, "run_times": ["the ground state of a slab in VASP, in PBEsol and then RPBE and then r²SCAN (102 atoms): 3,707 s on 32 vCPUs (Intel Xeon).", "a core hole of a slab in VASP, in PBEsol and then RPBE and then r²SCAN, 6 runs (102 atoms): 3,947 to 8,985 s each on 32 vCPUs (AMD EPYC, Intel Xeon).", "a core hole of a slab in VASP, in r²SCAN and then RPBE and then PBEsol (102 atoms): 6,238 s on 32 vCPUs (Intel Xeon)."]}